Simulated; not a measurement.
{"step": "SiClOC(CH3)(CHC(CH3)(O))* → SiOC(CH3)(CHC(CH3)(O))* + Cl*", "face": "CoSi(100)", "about": "Part of a network of reactions for the thermal atomic layer deposition of CoSi on itself. The slab was cut from the crystal at rev-vdW-DF2's lattice (a = 4.419 Å), and is 7.5 Å thick, with its lowest 50% of atoms held and Co and Si outermost. In rev-vdW-DF2 it had the lowest surface energy, by only 1 to 3%, of 29 endings of 6 low-index faces that aren't polar, each in its smallest cell, at chemical potentials midway between those of the film's equilibria with its two neighbouring solids. In rev-vdW-DF2's tests of this slab with Cl, CO and an adatom, a finer k-mesh than the energies' moved an energy of adsorption by up to 0.008 eV (0.5%), a wider cell (where the site was the same) by 0.005 eV (0.3%), and more held layers by 0.01 eV (0.7%), where the percentages are of those energies' mean size. The clean slab has no moment in rev-vdW-DF2, but r²SCAN+rVV10 has a magnetic state that is 20 meV an atom lower, which isn't used.", "method": "Plane-wave PAW DFT in our DFT code. rev-vdW-DF2 made the structures and vibrations, from starts that learned potentials proposed, and r²SCAN+rVV10, optB88-vdW and RPBE are single points on those structures. optB88-vdW is close kin to rev-vdW-DF2, so their agreement shows little, and RPBE has no dispersion, so it binds large fragments too weakly. A star marks what is adsorbed. Each fragment is alone in its cell on a clean face, where a film that grows is crowded and rough. Energies are electronic, with no zero-point energy unless they say so. The slab is Co48Si48, with its lowest 48 atoms held, in a cell of 1.17 nm² by 25 Å, with a dipole correction. Its k-mesh is 2×2 shifted for structures and 3×3 for energies, which are extrapolated from a Gaussian smearing of 0.2 eV. Each energy had a search for lower electronic states. rev-vdW-DF2's also tested for a magnet, and the other methods have spin only where it found one. Wavenumbers are with the slab held still, so by the reduced mass the stretch of a bond to one of its atoms is too low, by up to about half where that atom is much the lighter. Reactants and products are each at their lowest found, and apart, from runs that aren't among those timed here. Atoms count as bonded within 1.22 times the sum of their covalent radii plus 0.1 Å, and hollows of different stacking aren't told apart.", "search": "The learned potential PET-MAD began 18 scans and 40 guesses with the bonds half made, and refined the lowest, which it also tried at 24 other places. Another learned potential climbed from 32 copies of the lowest tops. DFT tried 3 of the lowest paths, and a lower one may exist. Moves between sites and conformers are taken to be faster than the step. One calculator jumped between all these structures, which is the likely cause of any warning on its trajectory's energy.", "known_errors": ["Against 15 barriers of small molecules on Ru, Rh, Ir and NiAl, derived from measurements (three are those of functionals that match molecular beams, one of them RPBE), the mean absolute error was 0.41 eV (46% of the mean size) in rev-vdW-DF2, 0.50 (55%) in r²SCAN+rVV10, 0.35 (39%) in optB88-vdW and 0.16 (18%) in RPBE. On average rev-vdW-DF2 put the 7 from the gas 0.56 eV (77%) too low, the 5 splittings on the surface 0.29 eV (31%) too low and the 3 recombinations 0.28 eV (22%) too high. In rev-vdW-DF2, 29 differences between them of over 0.2 eV (0.87 on average) were 58% off, and 86% had the right sign. So rev-vdW-DF2 missed our pass mark (0.2 eV and 25%, with differences under 50% off and 85% right in sign). RPBE met it. Trends between faces are barely tested. No measured case had a halogen, a precursor or a large ligand, or was on Mo or a silicide.", "A random 162 steps were searched again on PET-MAD alone, about three times as hard and from another seed. In rev-vdW-DF2 its top was over 0.1 eV lower (about 14% of a typical barrier) in 24, and that much higher in 11. Only 10 of the lower ones were converged saddles that lead to the products, and those were at most 0.5 eV lower.", "As a test of the program alone, VASP made r²SCAN+rVV10 single points on the same structures for 1099 steps of smaller fragments without spin. Its barriers differed from our DFT code's by a mean 0.004 eV (0.6% of their mean size), and by at most 0.03."], "outcome": "The top is a saddle that was converged on DFT's forces, with a negative curvature along its mode. DFT relaxations from its two sides gave the structures before and after it. Those could stop at 0.05 eV/Å, so either may be a shelf and no true minimum.", "top_above_the_reactants_eV": {"rev-vdW-DF2": 0.6, "r²SCAN+rVV10": 0.67, "optB88-vdW": 0.61, "RPBE": 0.52, "range": "0.15 eV, 25% of their mean size (0.07 eV without RPBE)"}, "reaction_energy_eV": {"rev-vdW-DF2": 0.27, "r²SCAN+rVV10": 0.32, "optB88-vdW": 0.29, "RPBE": 0.12, "range": "0.20 eV, 80% of their mean size (0.05 eV without RPBE)", "signs": "agree"}, "rates": {"about": "By transition-state theory, at kT/h over the highest in free energy of the top and the two sides, with no tunnelling, diffusion or count of equivalent paths. Where two fragments meet, a constant is per site, and is to be multiplied by both coverages. The adsorbate's atoms vibrate harmonically on a rigid slab, with imaginary modes and those under 50 cm⁻¹ raised to that, which understates the entropy of what is loosely bound.", "°C": [200, 300, 400], "forward": {"rev-vdW-DF2_zero_point_change_to_the_top_eV": -0.02, "rev-vdW-DF2_prefactor_over_the_top_at_300_°C_per_s": "8.1e+12", "log10_rate_constant_per_s": {"rev-vdW-DF2": [6.7, 7.8, 8.6], "r²SCAN+rVV10": [6.0, 7.2, 8.1], "optB88-vdW": [6.6, 7.7, 8.5], "RPBE": [7.5, 8.5, 9.2], "range": [1.5, 1.3, 1.1], "range_without_RPBE": [0.7, 0.6, 0.5]}}, "backward": {"rev-vdW-DF2_zero_point_change_to_the_top_eV": 0.0, "rev-vdW-DF2_prefactor_over_the_top_at_300_°C_per_s": "2.4e+12", "log10_rate_constant_per_s": {"rev-vdW-DF2": [8.8, 9.5, 9.9], "r²SCAN+rVV10": [8.7, 9.3, 9.8], "optB88-vdW": [9.0, 9.6, 10.0], "RPBE": [8.0, 8.8, 9.3], "range": [1.0, 0.8, 0.7], "range_without_RPBE": [0.3, 0.3, 0.2]}}}, "in_rev-vdW-DF2": {"apart": {"SiClOC(CH3)(CHC(CH3)(O))*": "O to 1 Si; C to 1 Co (×2); Si to 2 Co and 2 Si; Cl to 1 Co", "SiOC(CH3)(CHC(CH3)(O))*": "C to 1 Co (×2); O to 1 Si; Si to 2 Co and 3 Si", "Cl*": "Cl to 1 Co and 1 Si"}, "along_the_path": {"before": {"eV_against_the_top_on_the_structures_mesh": -0.44, "parting_Si15–Cl16_Å": 2.14, "bonded": "C to 1 Co (×2); O to 1 Si; Si to 2 Co and 3 Si; Cl to 1 Co"}, "top": {"eV_against_the_top_on_the_structures_mesh": 0.0, "parting_Si15–Cl16_Å": 2.85, "bonded": "C to 1 Co (×2); O to 1 Si; Si to 2 Co and 3 Si; Cl to 1 Co"}, "after": {"eV_against_the_top_on_the_structures_mesh": -0.22, "parting_Si15–Cl16_Å": 3.51, "bonded": "C to 1 Co (×2); O to 1 Si; Si to 2 Co and 3 Si; Cl to 1 Co and 1 Si"}}, "at_the_top": {"bonds_to_the_slab_Å": {"C5–Co(s)": [2.1], "O6–Si(s)": [1.71], "C7–Co(s)": [2.15], "Si15–Co(s)": [2.26, 2.33], "Si15–Si(s)": [2.41, 2.55, 2.9], "Cl16–Co(s)": [2.29]}, "own_bonds_Å": {"C1–C5": 1.51, "C5–O6": 1.4, "C5–C7": 1.45, "C7–C9": 1.4, "C9–C10": 1.48, "C9–O14": 1.34, "O14–Si15": 1.71}, "bader_charge_e": -1.01, "bader_charges_e": {"C1": 0.03, "C5": 0.4, "O6": -1.28, "C7": -0.1, "C9": 0.61, "C10": 0.01, "O14": -1.34, "Si15": 0.98, "Cl16": -0.53}, "work_function_eV": {"clean": 4.79, "with_it": 4.58}, "d_band_centre_of_the_bonded_atoms_when_clean_eV": -1.15, "largest_move_of_a_slab_atom_Å": 0.25, "wavenumbers_cm-1": "102i 75 78 94 111 143 170 190 214 227 230 238 249 270 305 354 361 417 449 519 603 642 651 818 834 898 961 981 993 1006 1087 1194 1229 1309 1332 1339 1381 1386 1407 1414 1484 2737 2825 2946 2982 3019 3052 3069", "structure_Å": "C1 0.00 0.00 2.53; H2 -0.44 0.21 3.52; H3 0.85 -0.69 2.64; H4 -0.79 -0.51 1.94; C5 0.39 1.31 1.90; O6 -0.71 2.18 1.79; C7 1.67 1.88 2.28; H8 2.43 1.16 2.59; C9 1.96 3.20 2.62; C10 3.29 3.61 3.11; H11 3.79 4.22 2.31; H12 3.20 4.27 3.99; H13 3.94 2.75 3.33; O14 1.06 4.19 2.56; Si15 0.56 5.02 1.16; Cl16 -2.05 5.21 2.27; Co(s) 1.54 1.56 0.16; Si(s) -0.71 2.62 0.14; Co(s) 0.87 4.06 -0.86; Si(s) -0.16 6.50 -0.79; Si(s) 2.55 5.80 0.05; Co(s) -1.50 4.85 0.08"}}, "run_times": ["a search for a fragment's poses with the learned potential PET-MAD (112 atoms): 603 s on 16 vCPUs (AMD EPYC).", "a search for a step's saddles with the learned potential PET-MAD (112 atoms): 598 s on 16 vCPUs (AMD EPYC).", "rev-vdW-DF2 search for a saddle and its ends in our DFT code, with the learned potential PET-MAD choosing the steps, 2 runs (112 atoms): 135 to 1,145 s each on 16 vCPUs (AMD EPYC).", "rev-vdW-DF2 relaxation of a slab in our DFT code (96 atoms): 26 s on 16 vCPUs (AMD EPYC).", "rev-vdW-DF2 single point on a slab in our DFT code, with a search for lower electronic states, 3 runs (96 to 112 atoms): 18 to 537 s each on 16 vCPUs (AMD EPYC).", "r²SCAN+rVV10 single point on a slab in our DFT code, with a search for lower electronic states, 2 runs (96 to 112 atoms): 173 to 250 s each on 16 vCPUs (AMD EPYC).", "optB88-vdW single point on a slab in our DFT code, with a search for lower electronic states, 2 runs (96 to 112 atoms): 42 to 74 s each on 16 vCPUs (AMD EPYC).", "RPBE single point on a slab in our DFT code, with a search for lower electronic states, 2 runs (96 to 112 atoms): 36 to 76 s each on 16 vCPUs (AMD EPYC).", "searches for saddles and their ends with a learned potential, and not DFT (112 atoms): 30 s on one shared H100.", "rev-vdW-DF2 force constants of an adsorbate by finite differences in our DFT code, 3 runs (112 atoms): 488 to 657 s each on 16 vCPUs (AMD EPYC)."]}